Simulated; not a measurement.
{"formula": "BaRuZn2Ga", "space_group": "P4/mmm", "property": "surface energy and work function", "of": {"face": "(0 0 1)", "termination": "half a plane of BaGa, with RuZn2 at 2.39 Å beneath it as cut"}, "method": {"name": "r²SCAN on a slab", "program": "dft", "known_error": "In our r²SCAN tests, work functions were 0.2 eV too low on average and up to 0.7 (37 faces of 16 crystals), and five elements' mean surface energies within 21% of measurement; compounds' are untested."}, "notes": ["The surface stress is rough: in our test on one face of a metal, it went from 0.8 to 1.9 N/m with the mesh and the thickness.", "The cut leaves half of one plane on each side, and a face that ends in a whole plane can have very different values.", "The cut breaks 16.6 Ba–Zn (3.42 Å), 8.3 Ba–Ga (3.47 Å) and 4.2 Ru–Ga (2.39 Å) bonds per nm², for the two new faces together.", "The slab is bare and stoichiometric. A learned potential (PET-OMat) chose its cut and starting positions, from which r²SCAN relaxed it. A reconstruction may have been missed, and no other thickness was tried."], "values": {"surface_energy_J_per_m2": 1.2, "work_function_eV": 2.82, "tensile_surface_stress_averaged_over_directions_N_per_m": 1.2, "outer_atoms_move_out_from_slab_middle_A": {"Ba": -0.43, "Ga": -0.09}}, "structure": {"cell": {"a": 4.905, "c": 4.776}, "sites": [["Ba", "1a", 0, 0, 0], ["Ru", "1d", 0.5, 0.5, 0.5], ["Zn", "2e", 0, 0.5, 0.5], ["Ga", "1c", 0.5, 0.5, 0]], "relaxed_in": "r²SCAN", "starting_structure": "a calculated one from the Open Quantum Materials Database", "slab": {"atoms": 30, "thickness_A": 14.3, "surface_cell": {"a": 6.94, "b": 6.94, "gamma": 90.0}}}, "ground_state": {"method": "r²SCAN", "program": "dft", "energy_above_hull_meV_per_atom": 0, "magnetic_order": "none"}, "notes_on_the_results": {"notes": ["Another cut of this face gives 1.11 J/m², as the mean of its two sides."]}, "run_times": {"this_property": ["The learned potential PET-OMat, first guess at the structure, which DFT may not use (5 atoms): 13 s on 4 vCPUs (AMD EPYC).", "The learned potential PET-OMat, screening and relaxations of candidate slabs, 3 runs (at most 112 atoms): from 51 s (1 face) to 3.2 min (12 faces) on 16 vCPUs, summing to 4.9 min.", "r²SCAN relaxation in a fixed cell, 6 runs (cell with vacuum): from 14 s (15 atoms, 64 k-points, 4 steps) to 2.1 min (40 atoms, 24 k-points, 6 steps) on 16 vCPUs, summing to 4.9 min.", "r²SCAN single point, 8 runs: from 9 s (10 atoms, 896 k-points) to 86 s (30 atoms, 64 k-points, cell with vacuum) on 16 vCPUs, summing to 5.5 min.", "r²SCAN single point, 4 runs: from 13 s (5 atoms, 2,016 k-points) to 31 s (15 atoms, 144 k-points, cell with vacuum) on 4 vCPUs (AMD EPYC), summing to 86 s.", "Together these used 4.2 vCPU-hours.", "These runs were for 6 cuts of its faces together."]}}